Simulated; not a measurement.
{"formula": "RbCa2Nb3O10", "space_group": "P4/mmm", "property": "refractive index and optical absorption", "method": {"name": "r²SCAN by independent particles, moved to HSE06's gap, without excitons, local fields, phonons or spin–orbit coupling", "program": "dft", "known_error": "In our tests on 54 crystals with direct gaps over 1.2 eV, it missed the refractive index measured below the gap by 3% on average, while Abbe numbers were about a quarter too high, and absorption near the edge was often only half the measured."}, "notes": ["The onsets share the error of HSE06's gap. In our tests on 25 oxides of early transition metals to which it gave 2 to 4 eV, HSE06 missed the measured gap, mostly an edge of absorption, by 0.4 eV on average, and was usually too wide.", "The remaining notes are on the crystal's structure and ground state.", "A real form can lie above another if it is made at high pressure or temperature. DFT can also misrank two forms, as r²SCAN puts rutile above anatase, and hcp Co above bcc.", "The gap in r²SCAN is typically 20 to 30% too narrow, by our tests."], "caution": "The crystal's structure or ground state is in some doubt; see the notes after the results.", "structure": {"cell": {"a": 3.907, "c": 15.058}, "sites": [["Rb", "1a", 0, 0, 0], ["Ca", "2g", 0, 0, 0.3506], ["Nb", "1d", 0.5, 0.5, 0.5], ["Nb", "2h", 0.5, 0.5, 0.2179], ["O", "2e", 0, 0.5, 0.5], ["O", "2h", 0.5, 0.5, 0.1005], ["O", "2h", 0.5, 0.5, 0.3708], ["O", "4i", 0, 0.5, 0.2464]], "relaxed_in": "r²SCAN", "starting_structure": "a calculated one from the Materials Project"}, "values": {"refractive_index_at_long_wavelengths": 2.02, "electronic_permittivity": 4.08, "refractive_index_at_589_nm": 2.07, "refractive_index_at_589_nm_by_polarisation": {"across c": 2.06, "along c": 2.1}, "birefringence_at_long_wavelengths": 0.049, "birefringence_at_589_nm": 0.045, "abbe_number": 26, "onset_of_direct_absorption_at_1_per_μm_eV": 4.22, "onset_above_band_gap_eV": 1.21, "onset_of_direct_absorption_at_10_per_μm_eV": 5.15, "direct_absorption_at_589_nm_per_μm": 0, "efficiency_of_an_ideal_solar_cell_0.5_μm_thick_by_direct_absorption_percent": 0.0}, "ground_state": {"method": "r²SCAN", "program": "dft", "energy_above_hull_meV_per_atom": 46, "magnetic_order": "none"}, "notes_on_the_results": {"notes": ["Every transition is moved up by 1.00 eV, which makes the least direct gap 3.53 eV, as in HSE06. The band gap in HSE06 is 3.02 eV, and without phonons nothing is absorbed between the two.", "The transition across r²SCAN's least direct gap, at Γ, is forbidden or nearly so: its Kane energy 2|p|²/m is under 0.01 eV. The first transition at that point whose mean Kane energy is 1 eV or more lies 0.70 eV higher.", "Direct absorption that is under 1 per μm, but can still matter in a thick piece, begins at the least direct gap of 3.53 eV.", "Some polarisation reaches 1 per μm at 4.21 eV, and at 5.19 eV all of them do, a spread of 0.98 eV. By axis, it is first reached at 4.21 eV across c and 5.19 eV along c.", "Up to 11 eV, the mean ε₂, smoothed, has peaks of 5.8 at 7.1 eV, 4.7 at 9.1 eV and 4.9 at 9.8 eV.", "Sunlight (AM1.5G) offers 1.8 mA/cm² above the band gap of 3.02 eV, of which a film 500 nm thick on a mirror, with no reflection at its front, absorbs 0.0 by direct transitions. With only the radiative loss of a perfect absorber with that gap, a film's efficiency would be 0.0%. With so indirect a gap a real film also absorbs with a phonon's help, as silicon does, and could be far more efficient.", "The remaining notes are on the crystal's structure and ground state.", "The crystal lies 46 meV per atom above another structure of this formula, one from OQMD in space group Pc."]}, "run_times": {"this_property": ["HSE06 single point with band energies (16 atoms, 36 k-points, bands at 4 k-points): 23 s on 16 vCPUs (AMD EPYC).", "r²SCAN single point with independent-particle optics, 2 runs (16 atoms, 72 k-points): 15 s (1 k-point for the optics, 51 empty bands) and 3.4 min (75 empty bands) on 4 vCPUs (AMD EPYC).", "Together these used 21 vCPU-minutes."]}}